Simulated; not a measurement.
{"formula": "Li9Fe3O2F14", "space_group": "P-1", "property": "orbital make-up of the electronic states", "method": {"name": "r²SCAN+U (U = 2.5 eV on Fe), with Löwdin's projections of the states", "program": "our DFT code", "known_error": "In our tests on eleven compounds of Cr to Ni, VASP's U, which acts on other orbitals than our DFT code's, gave the d states 1 to 9 points more of the valence edge, in one made the lowest empty state another band's, and moved the d states' centre up by up to 0.4 eV and the anion's p down by up to 0.6 in the five where those were compared, while another choice of orbitals often changes a share by 10 to 60% of itself."}, "notes": ["Our DFT code projects the states on free atoms' orbitals, made orthogonal by Löwdin's method, and our own script averages over energy, so counts and shares are approximate.", "A shell's centre is the mean energy of the middle 80% of its filled states, over all its element's atoms, and its marks are the means around their 10% and 90% points. Its count includes its share of the bonds, so a formally empty shell has one too.", "What a shell has below the lowest energy that is counted, as in the 2s bands of N, O and F, is left out, so its count can be short.", "Energies are from the valence-band top, and states are counted down to −12 eV. A shell may have gaps between its marks, so its centre is a mean and needn't be a level. Weight in a distant band can pull a mark far out, and the centre too.", "The U lowers the filled states of the shell that it acts on and raises the empty ones, so these figures depend on its size.", "The shares of the highest filled and the lowest empty state are means over any states that are degenerate with them. Those within 0.3 eV can differ, since a flatter band nearby can outweigh that state.", "The rest of the states lies in shells that aren't named, such as most elements' outer s, or in no orbital, as between the atoms. Most metals' empty p shells aren't projected on, so their neighbours' counts and shares take in part of that weight.", "The remaining notes are on the crystal's structure and ground state.", "In our tests on five chlorides and bromides, the gap in r²SCAN with a U was up to 1.5 eV too narrow. We have tested no fluoride, whose gap may be several eV too narrow.", "r²SCAN+U can choose the wrong magnetic order, or give one to a crystal that really has none."], "structure": {"cell": {"a": 5.795, "b": 5.873, "c": 10.087, "alpha": 91.02, "beta": 105.95, "gamma": 119.23}, "sites": [["Li", "1a", 0, 0, 0], ["Li", "1d", 0.5, 0, 0], ["Li", "1g", 0, 0.5, 0.5], ["Li", "2i", 0.0289, 0.7679, 0.7589], ["Li", "2i", 0.3607, 0.4063, 0.8062], ["Li", "2i", 0.3786, 0.9213, 0.3077], ["Fe", "1b", 0, 0, 0.5], ["Fe", "1c", 0, 0.5, 0], ["Fe", "1h", 0.5, 0.5, 0.5], ["O", "2i", 0.2455, 0.3495, 0.5999], ["F", "2i", 0.2261, 0.3776, 0.118], ["F", "2i", 0.2321, 0.8691, 0.6221], ["F", "2i", 0.2329, 0.8547, 0.1119], ["F", "2i", 0.2346, 0.6193, 0.881], ["F", "2i", 0.2433, 0.0962, 0.883], ["F", "2i", 0.2413, 0.6016, 0.3767], ["F", "2i", 0.2458, 0.1272, 0.3699]], "relaxed_in": "r²SCAN+U (U = 2.5 eV on Fe)", "starting_structure": "a calculated one from the Materials Project"}, "values": {"filled_shells": {"Fe 3d": {"electrons_per_atom": 5.6, "centre_eV": -6.13, "lower_mark_eV": -7.8, "upper_mark_eV": -2.2}, "O 2p": {"electrons_per_atom": 5.2, "centre_eV": -1.7, "lower_mark_eV": -4.8, "upper_mark_eV": -0.4}, "F 2p": {"electrons_per_atom": 5.8, "centre_eV": -3.89, "lower_mark_eV": -5.5, "upper_mark_eV": -2.4}}, "shares_within_0.3_eV_of_the_valence_band_top_percent": {"O 2p": 49, "Fe 3d": 27, "F 2p": 19, "the rest": 6}, "shares_within_0.3_eV_of_the_conduction_band_bottom_percent": {"Fe 3d": 92, "F 2p": 7}, "shares_of_the_highest_filled_state_percent": {"O 2p": 55, "Fe 3d": 20, "F 2p": 18, "the rest": 7}, "shares_of_the_lowest_empty_state_percent": {"Fe 3d": 92, "F 2p": 7}}, "ground_state": {"method": "r²SCAN+U", "program": "our DFT code", "energy_above_hull_meV_per_atom": 52, "magnetic_order": "antiferromagnetic"}, "run_times": {"this_property": ["Our DFT code, r²SCAN+U single point with density of states (56 atoms, 45 k-points, 360-point k-mesh for the density of states, spin-polarised): 11 min on 16 vCPUs (Intel Xeon)."]}}